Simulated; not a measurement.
{"formula": "K2CrF8", "space_group": "C2/m", "property": "band gap", "method": {"name": "HSE06, without phonons or spin–orbit coupling", "program": "dft", "known_error": "In our tests on 44 magnetic insulators of 3d metals, HSE06 missed the measured gap, mostly an edge of absorption, by 0.7 eV on average, and was usually too wide."}, "notes": ["Coordinates of k are in the reciprocal axes of the conventional cell.", "The remaining notes are on the crystal's structure and ground state.", "r²SCAN can choose the wrong magnetic order, or give one to a crystal that really has none."], "caution": "The crystal's structure or ground state is in some doubt; see the notes after the results.", "structure": {"cell": {"a": 10.805, "b": 7.804, "c": 4.895, "beta": 114.52}, "sites": [["K", "4i", 0.3282, 0, 0.6937], ["Cr", "2a", 0, 0, 0], ["F", "4i", 0.0974, 0, 0.7942], ["F", "4i", 0.4275, 0, 0.2936], ["F", "8j", 0.1089, 0.1608, 0.2397]], "relaxed_in": "r²SCAN", "starting_structure": "a calculated one from the Alexandria database"}, "values": {"band_gap_eV": 2.28, "gap_type": "direct", "valence_top_at": "zone-boundary point k = (0.5, 0.5, 0)", "conduction_bottom_at": "zone-boundary point k = (0.5, 0.5, 0)", "least_direct_gap_eV": 2.28, "sizes_of_the_largest_moments_within_atomic_spheres_μB": {"Cr": 0.84, "F": 0.48}}, "ground_state": {"method": "r²SCAN", "program": "dft", "energy_above_hull_meV_per_atom": 32, "band_gap_eV": 0.66, "magnetic_order": "ferrimagnetic", "kind_of_order_is_decided_in_this_method": false}, "notes_on_the_results": {"notes": ["Both edges belong to the spin of the positive moments.", "The remaining notes are on the crystal's structure and ground state.", "The magnetic order is undecided, since the lowest states are too close to rank with confidence."]}, "run_times": {"this_property": ["HSE06 single point with band energies (11 atoms, 36 k-points, bands at 8 k-points, spin-polarised): 74 s on 16 vCPUs (Intel Xeon).", "PBEsol+U single point (11 atoms, 18 k-points, spin-polarised): 9 s on 4 vCPUs (Intel Xeon).", "PBEsol+U single point (11 atoms, 18 k-points, spin-polarised): 8 s on 16 vCPUs (Intel Xeon).", "PBEsol+U search for the lowest filling of the orbitals (11 atoms, 18 k-points, spin-polarised, light settings): 34 s on 4 vCPUs (Intel Xeon).", "HSE06 single point with band energies (11 atoms, 36 k-points, bands at 8 k-points, spin-polarised): 6.7 min on 16 vCPUs (Intel Xeon).", "Together these used 2.2 vCPU-hours."]}}